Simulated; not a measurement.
{"formula": "Na2H4Te2O7", "space_group": "P-1", "property": "effective masses", "method": {"name": "r²SCAN without spin–orbit coupling or phonons, as the bare bands' conductivity masses, averaged over each edge's carriers at 300 K", "program": "The DFT code and BoltzTraP2 26.3.1", "known_error": "We have no test on bands as narrow as its holes', whose masses depend strongly on the functional, and whose real carriers often hop as small polarons, while in our tests the electrons' masses of 12 semiconductors were 8% off HSE06's."}, "notes": ["A carrier's mass is the harmonic mean over directions.", "The distance to the next band is the least at one k-point, among the states within 0.1 eV of the edge.", "Spin–orbit coupling on its heavy atoms can change the masses markedly.", "Coordinates of k are in the reciprocal axes of the conventional cell.", "The remaining notes are on the crystal's structure and ground state.", "The gap in r²SCAN is typically 20 to 30% too narrow, by our tests."], "values": {"electron_mass_mₑ": 2.5, "electron_masses_by_direction_mₑ": {"at 12° from [1−11]": 1.8, "at 19° from [1−1−1]": 2.6, "at 21° from [110]": 4.0}, "electron_density_of_states_mass_mₑ": 3.9, "effective_density_of_conduction_states_at_300_K_per_cm3": 2e+20, "conduction_bottom_at": "near k = (0.21, −0.45, 0.04)", "distance_to_the_next_conduction_band_eV": 0.1, "hole_mass_mₑ": 4.9, "hole_masses_by_direction_mₑ": {"at 2° from [101]": 2.3, "at 25° from the normal to the bc plane": 9.0, "at 13° from b": 13}, "hole_density_of_states_mass_mₑ": 7.1, "effective_density_of_valence_states_at_300_K_per_cm3": 4.7e+20, "valence_top_at": "near k = (0.28, 0.44, −0.47)", "distance_to_the_next_valence_band_eV": 0.07}, "structure": {"cell": {"a": 5.6, "b": 6.142, "c": 11.624, "alpha": 93.19, "beta": 92.28, "gamma": 102.51}, "sites": [["Na", "2i", 0.1022, 0.2777, 0.0498], ["Na", "2i", 0.395, 0.7184, 0.4332], ["H", "2i", 0.0896, 0.3932, 0.8089], ["H", "2i", 0.226, 0.4679, 0.6392], ["H", "2i", 0.3025, 0.5856, 0.8629], ["H", "2i", 0.4483, 0.6578, 0.687], ["Te", "2i", 0.0455, 0.9884, 0.637], ["Te", "2i", 0.4552, 0.9343, 0.1375], ["O", "2i", 0.0338, 0.7405, 0.3232], ["O", "2i", 0.1497, 0.484, 0.8814], ["O", "2i", 0.2293, 0.0513, 0.5025], ["O", "2i", 0.2656, 0.9977, 0.9489], ["O", "2i", 0.3686, 0.5762, 0.6153], ["O", "2i", 0.3804, 0.1053, 0.7181], ["O", "2i", 0.4176, 0.2218, 0.1773]], "relaxed_in": "r²SCAN", "starting_structure": "a measured one from the Crystallography Open Database"}, "ground_state": {"method": "r²SCAN", "program": "dft", "energy_above_hull_meV_per_atom": 0, "magnetic_order": "none"}, "run_times": {"this_property": ["r²SCAN single point with band energies, 6 runs (30 atoms, 24 k-points): from 6 s (bands at 2 k-points) to 33 s (bands at 320 k-points) on 16 vCPUs (AMD EPYC), summing to 2.4 min.", "BoltzTraP2, band interpolation and Boltzmann transport (30 atoms, 6 bands, 583 irreducible k-points): 8 s on 4 vCPUs (AMD EPYC).", "Together these used 39 vCPU-minutes."]}}